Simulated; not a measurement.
{"formula": "BaIrSi", "space_group": "Cmce", "property": "relaxed structure and formation energy", "method": {"name": "r²SCAN", "program": "dft", "known_error": "On alloys and other crystals with few anions or none in our tests, it missed measured formation enthalpies by 0.05 eV per atom and volumes by 1.5% on average. Its competing phases and elements may have used any of our builds. Put on one zero, their energies agreed within 0.13 meV per atom in nine of ten, but about one magnetic run in fifty ended in another state."}, "notes": ["A learned potential took the relaxation's first steps, and DFT finished it. No distortion of lower symmetry was looked for, except any that an order of spins or orbitals brings, so the crystal may be unstable against one.", "The values with spin–orbit coupling rest on a further run, with no atom moved. All the others leave it out.", "The hull is built from a list of measured and predicted phases of these elements, in the same method. Most of those were relaxed by a learned potential and then loosely by DFT, which in a few left the potential's cell as it was.", "In our tests the cohesive energies of 22 transition metals missed by 0.4 eV per atom on average, and a compound carries its elements' errors in proportion.", "The states at the Fermi level are averaged over about 0.1 eV.", "The formation energy is relative to bcc Ba, fcc Ir and diamond Si."], "caution": "Some of these results are doubtful; see the notes after them.", "structure": {"cell": {"a": 10.29, "b": 7.849, "c": 7.834}, "sites": [["Ba", "8d", 0.1889, 0, 0], ["Ir", "8f", 0, 0.1284, 0.371], ["Si", "8f", 0, 0.1664, 0.6662]], "relaxed_in": "r²SCAN", "before_relaxation": {"source": "a calculated one from the Alexandria database", "space_group": "Cmce", "cell": {"a": 10.299, "b": 7.921, "c": 7.889}, "sites": [["Ba", "8d", 0.1882, 0, 0], ["Ir", "8f", 0, 0.1285, 0.3709], ["Si", "8f", 0, 0.1664, 0.6663]]}}, "values": {"formation_energy_eV_per_atom": -0.841, "energy_above_hull_meV_per_atom": 0, "cohesive_energy_eV_per_atom": 5.45, "band_gap_eV": 0.0, "states_at_fermi_level_per_eV_per_atom": 0.36, "unenhanced_sommerfeld_coefficient_mJ_per_K2_per_mol_of_atoms": 0.84, "density_g_per_cm3": 7.51, "volume_Å3_per_atom": 26.36, "magnetic_order": "none", "formation_energy_with_spin_orbit_eV_per_atom": -0.831, "band_gap_with_spin_orbit_eV": 0.0, "states_at_fermi_level_with_spin_orbit_per_eV_per_atom": 0.36, "dimensions_of_bonding": 3, "is_polar": false, "nearest_neighbours_Å": {"Ir–Si": 2.27, "Ba–Ir": 3.5}, "neighbours": {"Ba": "6 Ir (2 at 3.50, 2 at 3.64 and 2 at 3.65 Å), 6 Si (4 at 3.51 and 2 at 3.69 Å) and 5 Ba (1 at 3.89, 2 at 4.11 and 2 at 4.12 Å)", "Ir": "3 Si (1 at 2.27 and 2 at 2.33 Å), 1 Ir at 2.85 Å and 6 Ba (2 at 3.50, 2 at 3.64 and 2 at 3.65 Å)", "Si": "3 Ir (1 at 2.27 and 2 at 2.33 Å), 6 Ba (4 at 3.51 and 2 at 3.69 Å) and 1 Si at 3.69 Å"}, "lowest_mixture_of_other_formulas": [{"formula": "BaIr2Si2", "space_group": "P2_1/c", "share_of_atoms": 0.778, "formation_energy_eV_per_atom": -0.958, "structure_is_from": "the Materials Project"}, {"formula": "Ba6Ir", "space_group": "Pnma", "share_of_atoms": 0.156, "formation_energy_eV_per_atom": -0.181, "structure_is_from": "Alexandria"}, {"formula": "Ba2Si", "space_group": "Pnma", "share_of_atoms": 0.067, "formation_energy_eV_per_atom": -0.448, "structure_is_from": "the Materials Project"}], "energy_above_that_mixture_meV_per_atom": -38}, "notes_on_the_results": {"notes": ["Learned potentials relaxed some other structures of this formula and put them higher, and DFT didn't calculate them, so one may still be lower. The nearest is in space group P4/nmm, and is estimated to lie about 45 meV per atom higher.", "The relaxed crystal is itself among the listed phases, one from Alexandria.", "No lower state came from starting with parallel spins."]}, "run_times": {"relaxation_and_ground_state": ["The learned potential PET-MAD, first guess at the structure, which DFT may not use (12 atoms): 10 s on 4 vCPUs (Intel Xeon).", "r²SCAN single point, 2 runs (12 atoms): 14 s (32 k-points, spin-polarised) and 15 s (128 k-points, light settings) on 4 vCPUs (AMD EPYC).", "r²SCAN single point, 3 runs (12 atoms): from 8 s (128 k-points, spin-polarised, light settings) to 11 s (300 k-points) on 16 vCPUs (AMD EPYC), summing to 27 s.", "r²SCAN relaxation (12 atoms, 128 k-points, 4 steps): 9 s on 16 vCPUs (AMD EPYC).", "r²SCAN single point with band energies (12 atoms, 144 k-points, bands at 140 k-points): 18 s on 16 vCPUs (AMD EPYC).", "r²SCAN single point with density of states (12 atoms, 64 k-points, 512-point k-mesh for the density of states): 12 s on 16 vCPUs (AMD EPYC).", "r²SCAN+SOC single point with density of states (12 atoms, 64 k-points, 512-point k-mesh for the density of states): 29 s on 16 vCPUs (AMD EPYC).", "Together these used 28 vCPU-minutes."]}}